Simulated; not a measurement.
{"formula": "Ni6GaGe", "space_group": "P4/mmm", "property": "magnetic moments under pressure", "method": {"name": "r²SCAN, from cells of slightly less and more volume with the shape and atoms relaxed, at 0 K", "program": "dft", "known_error": "In our tests of r²SCAN on three strongly magnetic metals, the net moment's fall with pressure was within 12% of the measured one in two of them, but three times too small in YFe₂, and in 29 crystals whose d ln m/d ln V was 1 or more, another meta-GGA found no magnetic order in half, and typically differed by a factor of two in the rest."}, "caution": "The crystal's structure or ground state is in some doubt; see the notes after the results.", "values": {"log_moment_slope_with_log_volume": 1.2, "hydrostatic_bulk_modulus_GPa": 209}, "structure": {"cell": {"a": 3.536, "c": 7.073}, "sites": [["Ni", "1a", 0, 0, 0], ["Ni", "1b", 0, 0, 0.5], ["Ni", "4i", 0, 0.5, 0.2512], ["Ga", "1c", 0.5, 0.5, 0], ["Ge", "1d", 0.5, 0.5, 0.5]], "relaxed_in": "r²SCAN", "starting_structure": "a calculated one from the Materials Project"}, "ground_state": {"method": "r²SCAN", "program": "dft", "energy_above_hull_meV_per_atom": 0, "magnetic_order": "ferromagnetic"}, "notes_on_the_results": {"notes": ["With 2% less and more volume (steps of 0.02 in ln V), and the shape and atoms relaxed, in the same magnetic order, the pressure changes by +4.37 and −3.97 GPa, which is a bulk modulus of 209 GPa. Each 1% of volume changes a by 0.33% and c by 0.33%.", "The integral of the spin density's size, which is 0.26 μB per atom, changes by −2.44% when squeezed and by +2.38% when stretched, so d ln m/d ln V is 1.20. The net moment changes by −0.021 and +0.019 μB per formula unit.", "The remaining notes are on the crystal's structure and ground state.", "DFT often gives a metal weak moments that the real one lacks, so this one's may not be real."]}, "run_times": {"this_property": ["r²SCAN relaxation in a fixed cell, 7 runs (8 atoms, 968 k-points, spin-polarised): from 11 s (1 step) to 18 s (3 steps) on 16 vCPUs (AMD EPYC), summing to 92 s."]}}